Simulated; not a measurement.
{"formula": "Ti6Pd5Pt", "space_group": "Immm", "property": "relaxed structure and formation energy", "method": {"name": "r²SCAN", "program": "dft", "known_error": "On alloys and other crystals with few anions or none in our tests, it missed measured formation enthalpies by 0.05 eV per atom and volumes by 1.5% on average. Its competing phases and elements may have used any of our builds. Put on one zero, their energies agreed within 0.13 meV per atom in nine of ten, but about one magnetic run in fifty ended in another state."}, "notes": ["A learned potential took the relaxation's first steps, and DFT finished it. No distortion of lower symmetry was looked for, except any that an order of spins or orbitals brings, so the crystal may be unstable against one.", "The values with spin–orbit coupling rest on a further run, with no atom moved and the spins started along c. All the others leave it out.", "The hull is built from a list of measured and predicted phases of these elements, in the same method. Most of those were relaxed by a learned potential and then loosely by DFT, which in a few left the potential's cell as it was.", "In our tests the cohesive energies of 22 transition metals missed by 0.4 eV per atom on average, and a compound carries its elements' errors in proportion.", "The states at the Fermi level are averaged over about 0.1 eV.", "A label such as Ti1 counts that element's sites, in the structure's order.", "The formation energy is relative to ω-Ti (lower in r²SCAN than its usual form), fcc Pd (ferromagnetic in r²SCAN, unlike the real metal; the moments lower that metal by about 10 meV per Pd atom) and fcc Pt.", "Our list of phases has no other structure of this formula, so none was compared.", "r²SCAN can give a metal moments that are too large, or that the real one lacks, and can choose the wrong order."], "values": {"formation_energy_eV_per_atom": -0.625, "energy_above_hull_meV_per_atom": 26, "cohesive_energy_eV_per_atom": 5.15, "band_gap_eV": 0.0, "states_at_fermi_level_per_eV_per_atom": 0.79, "unenhanced_sommerfeld_coefficient_mJ_per_K2_per_mol_of_atoms": 1.85, "density_g_per_cm3": 9.1, "volume_Å3_per_atom": 15.43, "magnetic_order": "antiferromagnetic", "kind_of_order_is_decided_in_this_method": true, "net_moment_μB_per_formula_unit": 0.0, "formation_energy_with_spin_orbit_eV_per_atom": -0.623, "band_gap_with_spin_orbit_eV": 0.0, "states_at_fermi_level_with_spin_orbit_per_eV_per_atom": 0.79, "dimensions_of_bonding": 3, "is_polar": false, "nearest_neighbours_Å": {"Ti–Pt": 2.76, "Ti–Pd": 2.77}, "neighbours": {"Ti1": "2 Pt at 2.76 Å, 6 Pd (2 at 2.77, 2 at 2.78 and 2 at 2.79 Å) and 4 Ti at 2.83 Å [cuboctahedron]", "Ti2": "1 Pt at 2.76 Å, 7 Pd (3 at 2.77 and 4 at 2.78 Å) and 4 Ti (2 at 2.83 and 2 at 2.84 Å) [cuboctahedron]", "Pd1": "8 Ti (4 at 2.78 and 4 at 2.79 Å) and 4 Pd at 2.83 Å [cuboctahedron]", "Pd2": "8 Ti at 2.78 Å and 4 Pd at 2.83 Å [cuboctahedron]", "Pd3": "8 Ti at 2.77 Å, 2 Pd at 2.83 Å and 2 Pt at 2.85 Å [cuboctahedron]", "Pt": "8 Ti at 2.76 Å and 4 Pd at 2.85 Å [cuboctahedron]"}, "lowest_mixture_of_other_formulas": [{"formula": "Ti3Pd5", "space_group": "P4/mmm", "share_of_atoms": 0.667, "formation_energy_eV_per_atom": -0.63, "structure_is_from": "the Materials Project"}, {"formula": "Ti3Pt", "space_group": "Pm-3n", "share_of_atoms": 0.333, "formation_energy_eV_per_atom": -0.694, "structure_is_from": "the Materials Project"}], "energy_above_that_mixture_meV_per_atom": 26}, "structure": {"cell": {"a": 4.007, "b": 7.686, "c": 12.022}, "sites": [["Ti", "4g", 0, 0.2528, 0], ["Ti", "8l", 0, 0.2489, 0.3339], ["Pd", "2b", 0, 0.5, 0.5], ["Pd", "4i", 0, 0, 0.1659], ["Pd", "4j", 0.5, 0, 0.3318], ["Pt", "2c", 0.5, 0.5, 0]], "relaxed_in": "r²SCAN", "before_relaxation": {"source": "a calculated one from the Alexandria database", "space_group": "Immm", "cell": {"a": 4.001, "b": 7.76, "c": 12.031}, "sites": [["Ti", "4g", 0, 0.2524, 0], ["Ti", "8l", 0, 0.249, 0.334], ["Pd", "2b", 0, 0.5, 0.5], ["Pd", "4i", 0, 0, 0.1659], ["Pd", "4j", 0.5, 0, 0.3316], ["Pt", "2c", 0.5, 0.5, 0]]}}, "run_times": {"relaxation_and_ground_state": ["The learned potential PET-MAD, first guess at the structure, which DFT may not use (12 atoms): 11 s on 4 vCPUs (AMD EPYC).", "r²SCAN single point, 2 runs (12 atoms): 18 s (48 k-points, spin-polarised) and 19 s (288 k-points, light settings) on 4 vCPUs (AMD EPYC).", "r²SCAN single point, 31 runs (spin-polarised): from 10 s (12 atoms, 288 k-points, light settings) to 82 s (24 atoms, 288 k-points) on 16 vCPUs (AMD EPYC), summing to 18 min.", "r²SCAN relaxation, 7 runs (spin-polarised): from 23 s (12 atoms, 189 k-points, 5 steps) to 1.9 min (24 atoms, 288 k-points, 5 steps) on 16 vCPUs (AMD EPYC), summing to 6.7 min.", "r²SCAN single point (12 atoms, 288 k-points, spin-polarised, light settings): 4.3 min on 16 vCPUs (AMD EPYC).", "r²SCAN single point with band energies (24 atoms, 288 k-points, bands at 120 k-points, spin-polarised): 2.0 min on 16 vCPUs (AMD EPYC).", "r²SCAN single point with density of states (24 atoms, 48 k-points, 384-point k-mesh for the density of states, spin-polarised): 40 s on 16 vCPUs (AMD EPYC).", "r²SCAN+SOC single point with density of states (24 atoms, 48 k-points, 384-point k-mesh for the density of states): 2.5 min on 16 vCPUs (AMD EPYC).", "Together these used 9.2 vCPU-hours."]}}